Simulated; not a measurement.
{"formula": "Ni2GaO2(BO3)", "space_group": "Pbam", "property": "refractive index and optical absorption", "method": {"name": "r²SCAN+U by independent particles, moved to HSE06's gap, without excitons, local fields, phonons or spin–orbit coupling", "program": "dft", "known_error": "We have no test on magnets, and in our tests on 54 other crystals with direct gaps over 1.2 eV, it missed the refractive index measured below the gap by 3% on average."}, "notes": ["In a magnet one shift for all transitions is crude, and those within an ion's own shell, which colour many such crystals, are missing.", "The onsets share the error of HSE06's gap. In our tests on 44 magnetic insulators of 3d metals, HSE06 missed the measured gap, mostly an edge of absorption, by 0.7 eV on average, and was usually too wide.", "Coordinates of k are in the reciprocal axes of the conventional cell.", "The remaining notes are on the crystal's structure and ground state.", "In our tests on oxides of divalent Mn or Ni, the gap in r²SCAN with a U was mostly too narrow, by up to 1.8 eV.", "r²SCAN+U can choose the wrong magnetic order, or give one to a crystal that really has none."], "values": {"refractive_index_at_long_wavelengths": 1.9, "electronic_permittivity": 3.61, "refractive_index_at_589_nm": 1.93, "refractive_index_at_589_nm_by_polarisation": {"along a": 1.96, "along b": 1.93, "along c": 1.9}, "birefringence_at_long_wavelengths": 0.059, "birefringence_at_589_nm": 0.065, "abbe_number": 45, "onset_of_direct_absorption_at_1_per_μm_eV": 5.14, "onset_above_band_gap_eV": 0.45, "onset_of_direct_absorption_at_10_per_μm_eV": 5.62, "direct_absorption_at_589_nm_per_μm": 0, "efficiency_of_an_ideal_solar_cell_0.5_μm_thick_by_direct_absorption_percent": 0.0}, "structure": {"cell": {"a": 9.255, "b": 12.168, "c": 2.964}, "sites": [["Ni", "2a", 0, 0, 0], ["Ni", "2d", 0, 0.5, 0.5], ["Ni", "4g", 0.0012, 0.2816, 0], ["Ga", "4h", 0.2385, 0.8841, 0.5], ["B", "4h", 0.2288, 0.1389, 0.5], ["O", "4g", 0.11, 0.8567, 0], ["O", "4g", 0.1205, 0.4215, 0], ["O", "4h", 0.1231, 0.6403, 0.5], ["O", "4h", 0.1523, 0.0411, 0.5], ["O", "4h", 0.1543, 0.2376, 0.5]], "relaxed_in": "r²SCAN+U (U = 2.4 eV on Ni)", "starting_structure": "a measured one from the Crystallography Open Database"}, "ground_state": {"method": "r²SCAN+U", "program": "dft", "energy_above_hull_meV_per_atom": 0, "magnetic_order": "antiferromagnetic"}, "notes_on_the_results": {"notes": ["Every transition is moved up by 1.21 eV, which makes the least direct gap 4.83 eV, as in HSE06. The band gap in HSE06 is 4.69 eV, and without phonons nothing is absorbed between the two.", "The transition across r²SCAN+U's least direct gap, at a point near k = (0.5, 0, 0.17), is forbidden or nearly so: its Kane energy 2|p|²/m is under 0.01 eV. The first transition at that point whose mean Kane energy is 1 eV or more lies 2.90 eV higher.", "Direct absorption that is under 1 per μm, but can still matter in a thick piece, begins at the least direct gap of 4.83 eV.", "Some polarisation reaches 1 per μm at 5.04 eV, and at 5.26 eV all of them do, a spread of 0.22 eV. By axis, it is first reached at 5.12 eV along a, 5.04 eV along b and 5.26 eV along c.", "Up to 12 eV, the mean ε₂, smoothed, has peaks of 2.0 at 6.4 eV and 3.2 at 8.5 eV."]}, "run_times": {"this_property": ["HSE06 single point with band energies (36 atoms, 24 k-points, bands at 5 k-points, spin-polarised): 2.0 min on 16 vCPUs (AMD EPYC).", "r²SCAN+U single point with independent-particle optics, 2 runs (36 atoms, 108 k-points, spin-polarised): 88 s (1 k-point for the optics, 94 empty bands) and 41 min (124 empty bands) on 16 vCPUs (AMD EPYC).", "Together these used 12 vCPU-hours."]}}